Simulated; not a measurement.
{"formula": "MgCo4O8", "space_group": "R3m", "property": "effective masses", "method": {"name": "r²SCAN+U without spin–orbit coupling or phonons, as the bare bands' conductivity masses, averaged over each edge's carriers at 300 K", "program": "The DFT code and BoltzTraP2 26.3.1"}, "notes": ["A carrier's mass is the harmonic mean over directions.", "The distance to the next band is the least at one k-point, among the states within 0.1 eV of the edge.", "The moments are held in their order, which a real crystal may have lost at 300 K. Another order, even of nearly the same energy, can halve or double a heavy mass.", "Values are capped at 50 mₑ. A heavier mass is only rough, and the interpolation's noise can make it far too light.", "These masses can depend strongly on the U, and with the same U two codes differed by a quarter in one of our tests. Real carriers in such a crystal may hop as small polarons, which are left out.", "The remaining notes are on the crystal's structure and ground state.", "In our tests on oxides, the gap in r²SCAN with a U missed measured ones by 0.5 eV on average, and was about as often too wide as too narrow.", "r²SCAN+U can choose the wrong magnetic order, or give one to a crystal that really has none."], "caution": "Some of these results are doubtful; see the notes after them.", "structure": {"cell": {"a": 5.654, "c": 14.442}, "sites": [["Mg", "3a", 0, 0, 0], ["Co", "3a", 0, 0, 0.3773], ["Co", "9b", 0.1633, 0.8367, 0.8347], ["O", "3a", 0, 0, 0.2394], ["O", "3a", 0, 0, 0.7655], ["O", "9b", 0.1514, 0.8486, 0.0953], ["O", "9b", 0.1826, 0.8174, 0.568]], "relaxed_in": "r²SCAN+U (U = 2.3 eV on Co)", "starting_structure": "a calculated one from the Materials Project"}, "values": {"electron_mass_mₑ": 2.9, "electron_masses_by_direction_mₑ": {"in the ab plane": 1.9, "along c": "over 50"}, "electron_density_of_states_mass_mₑ": 6.4, "effective_density_of_conduction_states_at_300_K_per_cm3": 4.1e+20, "distance_to_the_next_conduction_band_of_its_spin_eV": 0.21, "hole_mass_mₑ": 17, "hole_masses_by_direction_mₑ": {"in the ab plane": 14, "along c": 29}, "hole_density_of_states_mass_mₑ": 17, "effective_density_of_valence_states_at_300_K_per_cm3": 1.8e+21, "distance_to_the_next_valence_band_of_its_spin_eV": 0.0}, "ground_state": {"method": "r²SCAN+U", "program": "dft", "energy_above_hull_meV_per_atom": 132, "magnetic_order": "antiferromagnetic"}, "notes_on_the_results": {"notes": ["Electrons: 1.93 mₑ in the ab plane and over 2800 along c, with a harmonic mean of 2.90. Their density-of-states mass, with all bands and valleys, is 6.43 mₑ. At the edge's own wavevector, the next band of its spin lies 0.51 eV higher. Among the states within 0.1 eV of the edge, that vertical distance falls to about 0.21 eV.", "The magnetic cell is twice as large as the crystal's primitive cell. That folds the bands, so the next band can be the same one, brought from another wavevector.", "The remaining notes are on the crystal's structure and ground state.", "Another structure of this formula, one from the Materials Project in space group C2, lies 38 meV per atom below the crystal."], "on_the_method": {"known_error": "We have no test on magnets or on bands as narrow as its holes', whose masses depend strongly on the functional and the U, and whose real carriers often hop as small polarons."}}, "run_times": {"this_property": ["r²SCAN+U single point with band energies, 6 runs (26 atoms, 200 k-points, spin-polarised): from 22 s (bands at 2 k-points) to 3.5 min (bands at 320 k-points) on 16 vCPUs (AMD EPYC), summing to 9.1 min.", "BoltzTraP2, band interpolation and Boltzmann transport (26 atoms, 16 bands, 264 irreducible k-points): 10 s on 4 vCPUs (AMD EPYC).", "Together these used 2.4 vCPU-hours."]}}